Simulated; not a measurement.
{"formula": "CaRuO3", "space_group": "P6_322", "property": "magnetic ordering temperature, exchange couplings and magnons", "method": {"name": "r²SCAN linear response, with a classical Monte Carlo", "program": "The DFT code and UppASD 6.0.2", "known_error": "Our tests had too few crystals with such spins to give its error, but a weak ferromagnet's temperature can be over ten times too high."}, "notes": ["These values belong to the calculated collinear order, which may well not be the real one, and another order would have others.", "The spins are turned slightly, with all the electrons free to relax, and the energy is mapped on E = −Σ J e·e over pairs of unit vectors, so a positive J favours parallel spins.", "The response is on a k-mesh of 450 points, with 212 empty bands and a smearing of 0.1 eV.", "The model leaves out anisotropy, which can hold a collinear order against a small gain.", "The Curie–Weiss temperature is much rougher than an ordering temperature, and can have the wrong sign where couplings compete.", "A coupling's neighbours are the number of such pairs that an atom of its first site has, on average.", "The remaining notes are on the crystal's structure and ground state.", "Without a U, r²SCAN can turn an insulating oxide or halide with moments into a metal.", "r²SCAN can give a metal moments that are too large, or that the real one lacks, and can choose the wrong order."], "caution": "Some of these results are doubtful; see the notes after them.", "values": {"neel_temperature_K": null, "mean_field_temperature_K": null, "curie_weiss_temperature_K": 49, "model_keeps_the_order": false, "magnon_bandwidth_meV": null, "mean_spins_with_what_they_induce_μB": {"Ru": 1.29}, "chief_couplings": [{"pair": "Ru–Ru", "distance_Å": 2.54, "neighbours": 2, "spins": "parallel", "J_meV": 20.7}, {"pair": "Ru–Ru", "distance_Å": 5.09, "neighbours": 2, "spins": "parallel", "J_meV": -12.7}, {"pair": "Ru–Ru", "distance_Å": 6.06, "neighbours": 12, "spins": "67% opposed", "J_meV": -0.1}, {"pair": "Ru–Ru", "distance_Å": 7.63, "neighbours": 2, "spins": "parallel", "J_meV": 3.6}, {"pair": "Ru–Ru", "distance_Å": 10.17, "neighbours": 2, "spins": "parallel", "J_meV": -8.5}, {"pair": "Ru–Ru", "distance_Å": 12.71, "neighbours": 2, "spins": "parallel", "J_meV": 7.4}]}, "measured": ["Measured on CaRuO3 (Pnma): Curie-Weiss temperature -168.5 K (from a modified Curie–Weiss fit, on a polycrystal).", "Measured on CaRuO3 (perovskite, Pnma): Curie-Weiss temperature -138 K."], "structure": {"cell": {"a": 5.505, "c": 5.085}, "sites": [["Ca", "2c", "1/3", "2/3", 0.25], ["Ru", "2b", 0, 0, 0.25], ["O", "6g", 0.7191, 0, 0]], "relaxed_in": "r²SCAN", "starting_structure": "a calculated one from the Open Quantum Materials Database"}, "ground_state": {"method": "r²SCAN", "program": "dft", "energy_above_hull_meV_per_atom": 66, "magnetic_order": "antiferromagnetic", "kind_of_order_is_decided_in_this_method": false}, "notes_on_the_results": {"notes": ["An oxide or a halide without a gap is often a false metal, whose couplings can be far from the real crystal's.", "In this calculation it is a metal. The moment on O (0.12 μB) counts as induced, and not as a spin.", "All of one atom's couplings add up to: Ru +14.9 meV. In such a sum each counts as positive where it favours this order. The model fades them out between 7 and 14 Å, and each sum is of the faded ones, though the chief couplings are given whole. In the model, parallel spins lie 1.2 meV per spin above this order, with the structure held.", "Cooled in UppASD, the model ends in a spiral or canted state, 9.8 meV per spin below this order. That gain is 56.9% of the cooled state's energy. In that state the Ru–Ru pairs at 5.09 Å that are parallel in this order have a mean cosine of −0.14, and the Ru–Ru pairs at 10.17 Å that are parallel in this order have a mean cosine of −0.96.", "In a classical Monte Carlo (UppASD) the cooled state orders at 23 K, against 132 K in mean field. Since that state isn't the collinear order that was calculated, neither of its temperatures is given as a value. Couplings from small turns may not hold so far from the calculated order, so they suggest only that turning some spins would lower it. Its couplings of over a twentieth of the strongest join the spins only into chains. The Monte Carlo's figure then rests on what little holds the order together, and on the shape of the sample that was simulated, so it isn't given as a value. Whether and where the real crystal orders would also depend on quantum fluctuations and on the anisotropy, which is left out.", "The remaining notes are on the crystal's structure and ground state.", "The crystal lies 66 meV per atom above another structure of this formula, a measured one (COD 1533864) in space group Pnma.", "The magnetic order is undecided, since the lowest states are too close to rank with confidence.", "The ground state leaves out spin–orbit coupling, which is strong on Ru, and can change or remove the moments, and with them the order and any gap."]}, "run_times": {"this_property": ["r²SCAN single point (20 atoms, 72 k-points, spin-polarised, light settings): 26 s on 4 vCPUs (AMD EPYC).", "r²SCAN single point with exchange couplings (20 atoms, 450 k-points, spin-polarised): 43 min on 32 vCPUs (AMD EPYC).", "UppASD, classical Heisenberg Monte Carlo temperature scan with the model's ground state (4 spins and 344 couplings per cell, supercells of some thousands of spins): 28 s on 16 vCPUs (Intel Xeon).", "Together these used 23 vCPU-hours."]}}